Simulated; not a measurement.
{"formula": "La3ZnAlS7", "space_group": "P6_3", "property": "spontaneous polarisation and its reversal", "method": {"name": "r²SCAN, by the Berry phase along a path from a relaxed non-polar structure, at 0 K", "program": "The DFT code, with our own scripts for that structure, the path, the branch and the barrier", "known_error": "The error of these figures isn't known, since our tests against measurement counted no such run."}, "notes": ["Of five far references that were found, DFT was given only the two that a learned potential, PET-OMat, chose after relaxing each itself. No value here is the potential's.", "References were sought only in the crystal's primitive cell. An antipolar order that needs a larger cell wasn't tried, and could lie far lower, even below the crystal.", "The search can miss a real ferroelectric, as in our tests it did NaNO₂, which reverses by turning its groups.", "The remaining notes are on the crystal's structure and ground state.", "The gap in r²SCAN is typically 20 to 30% too narrow, by our tests."], "caution": "Some of these results are doubtful; see the notes after them.", "values": {"spontaneous_polarisation_μC_per_cm2": null, "switching_barrier_upper_bound_meV_per_atom": null, "polar_well_depth_upper_bound_meV_per_atom": null, "ideal_switching_field_upper_bound_MV_per_cm": null}, "structure": {"cell": {"a": 10.277, "c": 6.118}, "sites": [["La", "6c", 0.1377, 0.3752, 0], ["Zn", "2a", 0, 0, 0.0635], ["Al", "2b", "1/3", "2/3", 0.4189], ["S", "2b", "1/3", "2/3", 0.7827], ["S", "6c", 0.0927, 0.2486, 0.5334], ["S", "6c", 0.1037, 0.5831, 0.2723]], "relaxed_in": "r²SCAN", "starting_structure": "a calculated one from the Materials Project"}, "ground_state": {"method": "r²SCAN", "program": "dft", "energy_above_hull_meV_per_atom": 7, "magnetic_order": "none"}, "notes_on_the_results": {"notes": ["This run failed a check, so its figures are only in these notes, as calculated, and aren't given as values. The route that was found is so long and so high that it says little of the crystal's own polarisation.", "The polarisation came out as 34.4 μC/cm², along +c. The polarisation is the change from the reference, a non-polar structure halfway to the reversed crystal, on the one branch that the Berry phase follows over 11 points of a path from there to the crystal, which are interpolated and not relaxed. It is the charge that this route carries, and one that moves other atoms, or turns whole molecules, can give another size or the opposite sign.", "Relaxed with its symmetry held, the reference has space group P6_3/m, and came out 202 meV per atom above the crystal.", "With its own axes and origin, it has a = 11.289 Å and c = 5.031 Å, with La at 6h (0.3766, 0.1389, 0.25), Zn at 2b (0, 0, 0), Al at 2c (1/3, 2/3, 0.25), S at 2d (2/3, 1/3, 0.25), S at 6h (0.0405, 0.8258, 0.25) and S at 6h (0.1253, 0.4821, 0.25).", "From the reference to the crystal, the crystal's sites move along the polarisation by La +0.70, Zn −0.44, Al +0.20, S1 −0.63, S2 +0.90 and S3 −0.69 Å, measured from the mean of the S atoms. The largest shift in any direction is 1.02 Å, of S.", "Barrier to reversal: 202 meV per atom, since the reference is the top of the path. Another route could be easier.", "Ideal switching field: 113 MV/cm, from the path's steepest slope of the energy against the polarisation, with the whole crystal turning over at once. Real crystals switch at far lower fields, by moving the walls between domains, if they don't break down first.", "The path has a gap at every point that was calculated, and the reference's is 2.43 eV.", "Another reference, in space group P-1, lies 210 meV per atom above the crystal. Its unrelaxed path's barrier is 221 meV per atom. By that route the polarisation would be 18.2 μC/cm² along −c, since other atoms end in other places, and so more or less charge is carried across the crystal.", "The search found only far references, which take a large shear, or a shift of over 1.2 Å for some atom or 0.56 Å as a root mean square. A real crystal may well not switch by so long a route.", "The remaining notes are on the crystal's structure and ground state.", "The crystal's relaxation moved far from the starting structure."]}, "run_times": {"this_property": ["The learned potential PET-OMat, screening of polarisation-switching paths (24 atoms, 5 paths): 43 s on 4 vCPUs (AMD EPYC).", "r²SCAN relaxation, 4 runs (24 atoms): from 6 s (20 k-points, 2 steps) to 40 s (24 k-points, 13 steps) on 16 vCPUs (AMD EPYC), summing to 82 s.", "r²SCAN single point, 2 runs (24 atoms): 10 s (128 k-points) and 20 s (80 k-points) on 16 vCPUs (AMD EPYC).", "r²SCAN single point with band energies, 3 runs (24 atoms): from 9 s (24 k-points, bands at 7 k-points) to 19 s (24 k-points, bands at 52 k-points) on 16 vCPUs (AMD EPYC), summing to 42 s.", "r²SCAN single point with band energies (24 atoms, 20 k-points, bands at 3 k-points): 17 s on 4 vCPUs (AMD EPYC).", "r²SCAN single point with Berry-phase polarisation, 12 runs (24 atoms): from 23 s (45 k-points) to 35 s (54 k-points) on 4 vCPUs (AMD EPYC), summing to 6.5 min.", "r²SCAN single point with Berry-phase polarisation, 9 runs (24 atoms, 45 k-points): 17 to 22 s each on 16 vCPUs (AMD EPYC), summing to 2.9 min.", "Together these used 1.9 vCPU-hours."]}}